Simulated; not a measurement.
{"step": "Ru(EtCp)2* → Ru(cyclo[C(CHCH3)CHCHCHCH])(EtCp)* + H*", "covered_by": "Ru*, 36 in the cell, or 22.3 a nm²", "abbreviations": {"EtCp": "ethylcyclopentadienyl, C7H9"}, "face": "RuAl(100)", "about": "Part of a network of reactions for the thermal atomic layer deposition of RuAl on itself. The slab was cut from the crystal at rev-vdW-DF2's lattice (a = 2.993 Å), and is 8.8 Å thick, with its lowest 57% of atoms held and Al outermost. In rev-vdW-DF2 it had the lowest surface energy of 8 endings of 5 low-index faces that aren't polar, each in its smallest cell, at chemical potentials midway between those of the film's equilibria with its two neighbouring solids. In rev-vdW-DF2's tests of this slab with Cl, CO and an adatom, a finer k-mesh than the energies' moved an energy of adsorption by up to 0.02 eV (0.9%), a wider cell (where the site was the same) by 0.02 eV (0.9%), and more held layers by 0.02 eV (1.2%), where the percentages are of those energies' mean size.", "method": "Plane-wave PAW DFT in our DFT code. rev-vdW-DF2 made the structures and vibrations, from starts that learned potentials proposed, and r²SCAN+rVV10, optB88-vdW and RPBE are single points on those structures. optB88-vdW is close kin to rev-vdW-DF2, so their agreement shows little. RPBE has no dispersion, so it binds large fragments too weakly, to the slab and to each other. A star marks what is adsorbed. Energies are electronic, with no zero-point energy unless they say so. PET-MAD ran with D3 dispersion. The slab is Al72Ru54, with its lowest 72 atoms held, in a cell of 1.61 nm² by 30 Å, with a dipole correction. Its k-mesh is 2×2 shifted for structures and 3×3 for energies, which are extrapolated from a Gaussian smearing of 0.2 eV. Each energy had a search for lower electronic states. rev-vdW-DF2's also tested for a magnet, and the other methods have spin only where it found one. In a bond or a structure the slab's atoms are marked (s) and the layer's (l), and z is from the slab's highest atom under the layer alone. Atoms count as bonded within 1.22 times the sum of their covalent radii plus 0.1 Å, and hollows of different stacking aren't told apart. Wavenumbers are with the slab held still, so by the reduced mass the stretch of a bond to one of its atoms is too low, by up to about half where that atom is much the lighter. The layer is held still too, so the stretch of a heavy atom's bond to one of its light atoms can be several times too low. The layer serves as the surface. Its atoms stay near their places in the lowest arrangement found in which all touch the slab, and none of the slab's moves by over about 1.8 Å. Each energy is taken against that layer alone. Whatever the equation names is added to the whole layer. Whether such a layer would form, or last at a process's temperature, isn't tested here. Each reactant and product is at its lowest found, in a cell of its own with the whole layer. But Ru(EtCp)2* was sought by landing the free molecule, so a lower form may lie behind a barrier. A path may pass through such a form, and the values still count from the given one.", "the_layer_alone_in_rev-vdW-DF2": {"copies_by_their_bonds": {"Ru to 4 Al and 1 Ru": 18, "Ru to 1 Al": 10, "no bond to the slab": 8}, "contacts_of_bonding_length_between_copies": {"Ru–Ru": 124}}, "search": "The learned potential PET-MAD began 18 scans and 40 guesses with the bonds half made, and refined the lowest. DFT tried 2 of its lowest paths, and a lower one may exist. Moves between sites are taken to be faster than the step.", "known_errors": ["Against 15 barriers of small molecules on Ru, Rh, Ir and NiAl, derived from measurements (three are those of functionals that match molecular beams, one of them RPBE), the mean absolute error was 0.41 eV (46% of the mean size) in rev-vdW-DF2, 0.50 (55%) in r²SCAN+rVV10, 0.35 (39%) in optB88-vdW and 0.16 (18%) in RPBE. On average rev-vdW-DF2 put the 7 from the gas 0.56 eV (77%) too low, the 5 splittings on the surface 0.29 eV (31%) too low and the 3 recombinations 0.28 eV (22%) too high. In rev-vdW-DF2, 29 differences between them of over 0.2 eV (0.87 on average) were 58% off, and 86% had the right sign. So rev-vdW-DF2 missed our pass mark (0.2 eV and 25%, with differences under 50% off and 85% right in sign). RPBE met it. Trends between faces are barely tested. No measured case had a halogen, a precursor or a large ligand, or was on Mo or a silicide.", "In all 26 whole reactions that were checked against tabulated enthalpies (of metal halides, carbonyls and RuO₄), all four methods put the way from the gaseous precursor to the film too far uphill, by a mean 1.6 to 1.9 eV a molecule (47% to 57% of the mean size). Their spread doesn't show this error, and how it's shared among the steps is unknown.", "That check is of clean faces. Among spectators only two values were checked, water's binding among O on Ru and CO's barrier to burning among O on Rh (with 0.44 of a layer, against the measured 0.5), and the mean absolute error was 0.18 eV (20% of the mean size) in rev-vdW-DF2, 0.33 (37%) in r²SCAN+rVV10, 0.18 (21%) in optB88-vdW and 0.27 (30%) in RPBE. These are too few for a pass.", "A lower arrangement may exist. A fragment that is no step's reactant has seldom had such a start.", "Of 161 random states and tops on covered faces, a search twice as long from another seed found one lower by over 0.1 eV for 29 (18%), by 1.12 eV at most, and only a higher one for 25. It found one for 1 of the 2 that had none.", "In 14 random cases with no spin in the narrower cells, VASP's r²SCAN+rVV10 gave the saddles' heights over their two ends within 0.008 eV of this program's on average (1.0% of their mean size), and 0.04 eV at worst."], "outcome": "The top is a saddle that was converged on DFT's forces, with a negative curvature along its mode. DFT relaxations from its two sides gave the structures before and after it. Those could stop at 0.05 eV/Å, so either may be a shelf and no true minimum.", "top_above_the_reactants_eV": {"clean": {"rev-vdW-DF2": 1.18, "r²SCAN+rVV10": 1.23, "optB88-vdW": 1.27, "RPBE": 1.53}}, "top_above_the_free_molecule_eV": {"covered": {"rev-vdW-DF2": -5.24, "r²SCAN+rVV10": -5.19, "optB88-vdW": -5.0, "RPBE": -1.86, "range": "3.38 eV, 78% of their mean size (0.24 eV without RPBE)", "signs": "agree"}, "clean": {"rev-vdW-DF2": 0.44, "r²SCAN+rVV10": 0.44, "optB88-vdW": 0.39, "RPBE": 1.82}}, "rise_of_the_top_from_the_clean_face_eV": {"rev-vdW-DF2": -5.68, "r²SCAN+rVV10": -5.63, "optB88-vdW": -5.39, "RPBE": -3.69, "range": "1.99 eV, 39% of their mean size (0.29 eV without RPBE)", "signs": "agree"}, "rates": {"about": "By transition-state theory, at kT/h over the highest in free energy of the top and the two sides, with no tunnelling, diffusion or count of equivalent paths. Where two fragments meet, a constant is per site, and is to be multiplied by both coverages. The adsorbate's atoms vibrate harmonically on a rigid slab, with imaginary modes and those under 50 cm⁻¹ raised to that, which understates the entropy of what is loosely bound. They leave out the layer's own vibrations and the entropy of its arrangements. The products apart have no energy here, so no rise to them is counted.", "°C": [200, 300, 400], "from_the_gas": {"about": "Of an ideal gas that is trapped at every collision, and then either leaves or takes this step, on 15 sites a nm².", "collisions_per_site_and_s_at_10_Pa": [4800.0, 4300.0, 4000.0], "log10_chance_per_collision": {"rev-vdW-DF2": [0.0, 0.0, 0.0], "r²SCAN+rVV10": [0.0, 0.0, 0.0], "optB88-vdW": [0.0, 0.0, 0.0], "RPBE": [0.0, 0.0, 0.0], "range": [0.0, 0.0, 0.0], "range_without_RPBE": [0.0, 0.0, 0.0]}}}, "in_rev-vdW-DF2": {"apart": {"Ru(EtCp)2*": "Ru to 5 Ru; C to 1 Ru (×9); H to 1 Ru"}, "along_the_path": {"before": {"eV_against_the_top_on_the_structures_mesh": -0.1, "parting_C6–H7_Å": 1.2, "bonded": "Ru to 5 Ru; C to 1 Ru (×9); H to 1 Ru"}, "top": {"eV_against_the_top_on_the_structures_mesh": 0.0, "parting_C6–H7_Å": 1.5, "bonded": "Ru to 5 Ru; C to 1 Ru (×9); H to 1 Ru"}, "after": {"eV_against_the_top_on_the_structures_mesh": -0.44, "parting_C6–H7_Å": 2.5, "bonded": "Ru to 5 Ru; C to 1 Ru (×9); H to 2 Ru"}}, "at_the_top": {"bonds_to_the_slab_Å": {"Ru1–Ru(l)": [2.48, 2.52, 2.55, 2.57, 2.69], "C6–Ru(l)": [2.28], "H7–Ru(l)": [1.71], "C9–Ru(l)": [2.23], "C10–Ru(l)": [2.2], "C14–Ru(l)": [2.21], "C16–Ru(l)": [2.14], "C25–Ru(l)": [2.24], "C28–Ru(l)": [2.22], "C30–Ru(l)": [2.1], "C32–Ru(l)": [2.17]}, "own_bonds_Å": {"C2–C6": 1.51, "C6–C9": 1.45, "C9–C10": 1.49, "Ru1–C12": 2.08, "C10–C12": 1.5, "C12–C14": 1.5, "C9–C16": 1.49, "C14–C16": 1.5, "C18–C22": 1.53, "C22–C25": 1.52, "Ru1–C26": 2.06, "C25–C26": 1.51, "C26–C28": 1.5, "C28–C30": 1.5, "C25–C32": 1.51, "C30–C32": 1.5}, "bader_charge_e": -0.95, "bader_charges_e": {"Ru1": 0.27, "C2": 0.03, "C6": -0.07, "C9": -0.1, "C10": -0.14, "C12": -0.14, "C14": -0.14, "C16": -0.15, "C18": 0.01, "C22": 0.06, "C25": -0.13, "C26": -0.15, "C28": -0.14, "C30": -0.15, "C32": -0.15}, "work_function_eV": {"the_layer_alone": 5.03, "with_it": 4.12}, "moment_of_the_cell_μB": {"the_layer_alone": 4.89, "with_it": 2.59}, "wavenumbers_cm-1": "730i 61 90 98 107 115 126 147 153 172 184 191 198 219 224 245 250 338 343 377 383 398 401 418 467 483 546 561 578 590 599 629 657 715 723 750 756 775 789 804 822 833 872 878 888 890 897 916 924 938 941 947 988 995 1009 1014 1038 1043 1079 1106 1121 1134 1169 1170 1181 1188 1202 1226 1244 1249 1253 1295 1307 1356 1356 1372 1412 1428 1429 1434 1436 1703 2861 2897 2920 2924 2925 2926 2931 2941 2962 2967 2969 2983 2998 3003 3018 3018 3028", "structure_Å": "Ru1 0.00 0.00 4.29; C2 -1.04 -5.51 6.09; H3 -1.26 -6.58 5.99; H4 -0.03 -5.33 5.68; H5 -1.03 -5.25 7.16; C6 -2.09 -4.67 5.38; H7 -2.42 -5.50 4.17; H8 -3.11 -4.89 5.71; C9 -1.87 -3.26 5.14; C10 -0.59 -2.53 5.32; H11 0.23 -3.04 5.84; C12 -0.95 -1.14 5.76; H13 -0.67 -0.81 6.77; C14 -2.36 -0.92 5.29; H15 -2.97 -0.16 5.78; C16 -2.99 -2.27 5.07; H17 -3.88 -2.50 5.68; C18 4.45 -0.75 6.00; H19 4.79 -1.41 6.82; H20 4.55 -1.31 5.06; H21 5.14 0.11 5.95; C22 3.01 -0.31 6.24; H23 2.94 0.12 7.26; H24 2.35 -1.20 6.25; C25 2.42 0.74 5.30; C26 1.02 1.18 5.64; H27 0.68 1.01 6.68; C28 0.86 2.56 5.08; H29 0.09 3.21 5.53; C30 2.25 3.14 4.98; H31 2.48 4.02 5.61; C32 3.21 2.00 5.04; H33 4.11 2.14 5.67; Ru(l) 0.10 -0.14 1.61; Ru(l) 2.26 0.04 3.18; Ru(l) 0.19 2.21 3.00; Ru(l) -2.16 -0.39 3.15; Ru(l) 0.04 -2.32 3.22; Ru(l) -1.75 -4.29 3.16; Ru(l) -3.79 -2.44 3.09; Ru(l) 2.38 3.88 3.01; Ru(l) 4.17 1.90 3.10"}}, "notes": ["Ru(EtCp)2* is bound differently on the clean face (no bond to the slab), so the two faces' values are of unlike states.", "The two faces' tops are bound in unlike ways, so their difference includes a change of path."], "doubts": ["Some of these results are doubtful; see the notes after them."], "notes_on_the_results": {"doubts": ["Ru(EtCp)2* has a moment in r²SCAN+rVV10 that differs from rev-vdW-DF2's by over 2 μB, so that energy may include the slab's own magnetism.", "Ru(EtCp)2* has a ring that lies on the surface, and holds its Ru by only one carbon, so it's well on the way to splitting.", "On PET-MAD 19 of 112 starts of Ru(EtCp)2* broke up, so it may split as it lands. Its state is only the lowest that stayed whole.", "The top has a moment in r²SCAN+rVV10 that differs from rev-vdW-DF2's by over 2 μB, so that energy may include the slab's own magnetism.", "The layer alone has a moment in r²SCAN+rVV10 and RPBE that differs from rev-vdW-DF2's by over 2 μB, so that energy may include the slab's own magnetism."]}, "run_times": ["a search for a fragment's layers with the learned potential PET-MAD (164 atoms): 3,886 s on 16 vCPUs (AMD EPYC).", "anneals by molecular dynamics, and relaxations with a learned potential, and not DFT (162 atoms): 92 s on one shared H100.", "relaxations with a learned potential, and not DFT (162 atoms): 1 s on one shared H100.", "rev-vdW-DF2 relaxation of a slab in our DFT code, 3 runs (162 atoms): 983 to 1,100 s each on 16 vCPUs (AMD EPYC, Intel Xeon).", "rev-vdW-DF2 single point on a slab in our DFT code, with a search for lower electronic states, 3 runs (162 to 195 atoms): 1,925 to 6,547 s each on 32 vCPUs (Intel Xeon).", "a search for a fragment's poses with the learned potential PET-MAD (195 atoms): 4,506 s on 16 vCPUs (Intel Xeon).", "a search for a step's saddles with the learned potential PET-MAD (195 atoms): 1,801 s on 16 vCPUs (AMD EPYC).", "rev-vdW-DF2 search for a saddle and its ends in our DFT code, with the learned potential PET-MAD choosing the steps (195 atoms): 7,971 s on 16 vCPUs (AMD EPYC).", "r²SCAN+rVV10 single point on a slab in our DFT code, with a search for lower electronic states, 2 runs (162 to 195 atoms): 793 to 868 s each on 32 vCPUs (AMD EPYC).", "optB88-vdW single point on a slab in our DFT code, with a search for lower electronic states, 2 runs (162 to 195 atoms): 394 to 538 s each on 32 vCPUs (AMD EPYC, Intel Xeon).", "RPBE single point on a slab in our DFT code, with a search for lower electronic states, 2 runs (162 to 195 atoms): 288 to 1,432 s each on 32 vCPUs (AMD EPYC, Intel Xeon).", "rev-vdW-DF2 single point on a slab in our DFT code, with a search for lower electronic states (162 atoms): 804 s on 16 vCPUs (Intel Xeon).", "rev-vdW-DF2 force constants of an adsorbate by finite differences in our DFT code, 6 runs (195 atoms): 2,931 to 7,629 s each on 16 vCPUs (AMD EPYC, Intel Xeon)."]}